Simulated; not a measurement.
{"formula": "AgOCN", "space_group": "P2_1/m", "property": "Seebeck coefficient against doping and temperature", "of": {"carriers": "holes"}, "method": {"name": "Boltzmann equation at a constant relaxation time, on HSE06's bands with spin–orbit coupling, as our own script fitted them to its levels and r²SCAN's", "program": "The DFT code and BoltzTraP2 26.3.1", "known_error": "In our only tests with gaps over 1 eV in r²SCAN, on three oxides and TiCoSb, whose gaps reach 2.2 eV, it fell short of all 14 measured coefficients, typically by a third."}, "notes": ["BoltzTraP2 interpolated the bands from 358 k-points that symmetry leaves distinct, and misses further points near the edges by about 1 meV.", "Each mass is that of one parabolic band with as many holes and the same conductivity or Seebeck coefficient.", "The values without an axis are for grains of all orientations side by side. In so low a symmetry the axes are the conductivity's principal ones, which are found anew at each doping and temperature.", "While one sign of carrier conducts, the coefficient depends on how the relaxation time changes with energy, and not on its length. The second set of values has scattering in proportion to the density of states, which in doped crystals missed measurements by more, nearly always falling short, and sometimes had the wrong sign.", "Doping only moves the Fermi level in the static crystal's bands, which is crude at 10²¹ per cm³. Phonon drag and polarons are left out, and whether the crystal can be so doped or so heated isn't calculated.", "The remaining notes are on the crystal's structure and ground state.", "r²SCAN+rVV10 puts Cu's and Ag's filled d levels too high, so such a compound's gap is typically 0.6 to 1.1 eV too narrow, and can close."], "caution": "Some of these results are doubtful; see the notes after them.", "structure": {"cell": {"a": 3.275, "b": 6.113, "c": 5.605, "beta": 86.41}, "sites": [["Ag", "2a", 0, 0, 0], ["C", "2e", 0.3186, 0.25, 0.4239], ["O", "2e", 0.4402, 0.25, 0.6191], ["N", "2e", 0.2045, 0.25, 0.2248]], "relaxed_in": "r²SCAN+rVV10", "starting_structure": "a measured one from the Crystallography Open Database"}, "values": {"net_doping_per_cm3": [1e+18, 1e+19, 1e+20, 1e+21], "seebeck_coefficient_microvolt_per_K": {"300 K": [641, 443, 249, 85], "600 K": [723, 525, 328, 143], "900 K": [768, 570, 372, 180]}, "seebeck_coefficient_with_scattering_by_density_of_states_microvolt_per_K": {"300 K": [596, 398, 208, 57], "600 K": [682, 484, 288, 111], "900 K": [729, 530, 333, 145]}, "seebeck_coefficient_by_axis_microvolt_per_K": {"best conducting": {"300 K": [642, 444, 249, 87], "600 K": [724, 526, 329, 143], "900 K": [766, 568, 370, 176]}, "second": {"300 K": [636, 438, 243, 77], "600 K": [715, 516, 319, 136], "900 K": [762, 564, 366, 177]}, "third": {"300 K": [663, 466, 273, 107], "600 K": [752, 554, 356, 163], "900 K": [796, 598, 400, 205]}}, "conductivity_over_relaxation_time_1e18_per_ohm_m_s": {"300 K": [0.018, 0.18, 1.8, 16], "600 K": [0.017, 0.16, 1.6, 15], "900 K": [0.015, 0.15, 1.5, 14]}, "conductivity_over_relaxation_time_by_axis_1e18_per_ohm_m_s": {"best conducting": {"300 K": [0.025, 0.25, 2.5, 23], "600 K": [0.023, 0.23, 2.3, 22], "900 K": [0.021, 0.21, 2.1, 20]}, "second": {"300 K": [0.024, 0.24, 2.4, 20], "600 K": [0.021, 0.21, 2.1, 18], "900 K": [0.018, 0.18, 1.8, 17]}, "third": {"300 K": [0.0049, 0.049, 0.49, 5.9], "600 K": [0.0056, 0.056, 0.56, 6.0], "900 K": [0.0058, 0.058, 0.59, 6.0]}}, "fermi_level_below_the_valence_band_top_eV": {"300 K": [-0.13, -0.07, 0.0, 0.1], "600 K": [-0.31, -0.19, -0.07, 0.09], "900 K": [-0.52, -0.34, -0.16, 0.05]}, "conductivity_mass_in_electron_masses": {"300 K": [1.6, 1.6, 1.6, 1.7], "600 K": [1.7, 1.7, 1.7, 1.8], "900 K": [1.9, 1.9, 1.9, 2.0]}, "seebeck_mass_in_electron_masses": {"300 K": [3.1, 3.1, 3.1, 3.0], "600 K": [3.0, 3.0, 3.0, 2.9], "900 K": [2.8, 2.8, 2.8, 2.7]}, "highest_power_factor_over_relaxation_time_1e10_W_per_m_K2_s": {"300 K": 14, "600 K": 32, "900 K": 46}, "doping_at_that_power_factor_per_cm3": {"300 K": 4e+20, "600 K": 8e+20, "900 K": 1e+21}, "seebeck_coefficient_at_that_power_factor_microvolt_per_K": {"300 K": 147, "600 K": 157, "900 K": 180}, "gap_of_these_bands_eV": 4.43}, "ground_state": {"method": "r²SCAN+rVV10", "program": "dft", "energy_above_hull_meV_per_atom": 241, "magnetic_order": "none"}, "notes_on_the_results": {"notes": ["The bands are r²SCAN's, corrected by a fit to HSE06's own levels at 63 k-points. Near the edges the fit misses a point that is left out of it by about 2 meV, on average.", "The bands have a gap of 4.43 eV, against a gap of 3.34 eV in r²SCAN with spin–orbit coupling.", "Within 0.3 eV of their top, the valence bands have maxima at a point near k = (0.4, 0, −0.24) (2 valleys). Here k is in the reciprocal axes of the conventional cell. Valleys with a barrier of under 15 meV between them count as one.", "The highest power factor is sought among the dopings of 10¹⁷ to 10²¹ per cm³ that give the coefficient the carriers' own sign, and leave the Fermi level within 0.5 eV of the gap. At 900 K it is still rising at one of those limits.", "The remaining notes are on the crystal's structure and ground state.", "Its volume ends 6% smaller than in the measured structure from which it began. The calculation leaves out thermal and zero-point expansion.", "Learned potentials relaxed some other structures of this formula and put them higher, and DFT didn't calculate them, so one may still be lower."]}, "run_times": {"this_property": ["r²SCAN single point, 2 runs (8 atoms): 3 s (84 k-points) and 11 s (330 k-points) on 4 vCPUs (AMD EPYC).", "r²SCAN single point with band energies, 2 runs (8 atoms, 84 k-points): 7 s (bands at 21 k-points) and 13 s (bands at 175 k-points) on 4 vCPUs (AMD EPYC).", "r²SCAN+SOC single point with band energies, 4 runs (8 atoms, 84 k-points): from 9 s (bands at 20 k-points) to 17 s (bands at 150 k-points) on 16 vCPUs (AMD EPYC), summing to 51 s.", "r²SCAN+SOC single point with band energies (8 atoms, 84 k-points, bands at 7 k-points): 14 s on 4 vCPUs (AMD EPYC).", "Gaussian-process model of a hybrid's correction to the bands, 3 runs: 1 s each on 4 vCPUs (AMD EPYC), summing to 3 s.", "HSE06+SOC single point with band energies, 2 runs (8 atoms, 54 k-points, light settings): 40 s (bands at 19 k-points) and 46 s (bands at 24 k-points) on 16 vCPUs (AMD EPYC).", "BoltzTraP2, band interpolation and Boltzmann transport (8 atoms, 5 bands, 358 irreducible k-points): 4 s on 4 vCPUs (AMD EPYC).", "BoltzTraP2, band interpolation and search for valleys (8 atoms, 5 bands, 358 irreducible k-points): 2 s on 4 vCPUs (AMD EPYC).", "Together these used 40 vCPU-minutes."]}}